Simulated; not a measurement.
{"formula": "TaW2MnB4", "space_group": "Pmm2", "property": "magnetic moments under pressure", "method": {"name": "r²SCAN, from cells of slightly less and more volume with the shape and atoms relaxed, at 0 K", "program": "dft", "known_error": "In our tests of r²SCAN on three strongly magnetic metals, the net moment's fall with pressure was within 12% of the measured one in two of them, but three times too small in YFe₂, and in 29 crystals whose d ln m/d ln V was 1 or more, another meta-GGA found no magnetic order in half, and typically differed by a factor of two in the rest."}, "notes": ["The values leave out spin–orbit coupling.", "The remaining notes are on the crystal's structure and ground state.", "r²SCAN can give a metal moments that are too large, or that the real one lacks, and can choose the wrong order."], "caution": "The crystal's structure or ground state is in some doubt; see the notes after the results.", "structure": {"cell": {"a": 3.076, "b": 3.188, "c": 8.315}, "sites": [["Ta", "1a", 0, 0, 0], ["W", "1b", 0, 0.5, 0.4891], ["W", "1d", 0.5, 0.5, 0.7832], ["Mn", "1c", 0.5, 0, 0.2819], ["B", "1a", 0, 0, 0.6968], ["B", "1b", 0, 0.5, 0.2135], ["B", "1c", 0.5, 0, 0.5683], ["B", "1d", 0.5, 0.5, 0.0911]], "relaxed_in": "r²SCAN", "starting_structure": "a calculated one, made by putting other elements into a structure from the Materials Project or the Crystallography Open Database and relaxing it with the learned potential PET-OMat"}, "values": {"log_moment_slope_with_log_volume": 1.73, "hydrostatic_bulk_modulus_GPa": 298}, "ground_state": {"method": "r²SCAN", "program": "dft", "energy_above_hull_meV_per_atom": 27, "magnetic_order": "ferromagnetic", "kind_of_order_is_decided_in_this_method": false}, "notes_on_the_results": {"notes": ["With 2% less and more volume (steps of 0.02 in ln V), and the shape and atoms relaxed, in the same magnetic order, the pressure changes by +6.23 and −5.69 GPa, which is a bulk modulus of 298 GPa. Each 1% of volume changes a by 0.31%, b by 0.37% and c by 0.32%.", "The integral of the spin density's size, which is 0.42 μB per atom, changes by −3.42% when squeezed and by +3.51% when stretched, so d ln m/d ln V is 1.73. The net moment changes by −0.071 and +0.076 μB per formula unit.", "The remaining notes are on the crystal's structure and ground state.", "The magnetic order is undecided, since the lowest states are too close to rank with confidence."]}, "run_times": {"this_property": ["r²SCAN relaxation in a fixed cell, 6 runs (8 atoms, 1,040 k-points, spin-polarised): from 16 s to 26 s (both of those: 4 steps) on 16 vCPUs (AMD EPYC), summing to 2.2 min."]}}